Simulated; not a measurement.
{"formula": "CrRh4AgGa2", "space_group": "P4/mmm", "property": "relaxed structure and formation energy", "method": {"name": "r²SCAN", "program": "dft", "known_error": "On magnetic metals in our tests, it missed measured formation enthalpies by 0.08 eV per atom and volumes by 2% on average. Its competing phases and elements may have used any of our builds. Put on one zero, their energies agreed within 0.13 meV per atom in nine of ten, but about one magnetic run in fifty ended in another state."}, "notes": ["A learned potential took the relaxation's first steps, and DFT finished it. No distortion of lower symmetry was looked for, except any that an order of spins or orbitals brings, so the crystal may be unstable against one.", "The hull is built from a list of measured and predicted phases of these elements, in the same method. Most of those were relaxed by a learned potential and then loosely by DFT, which in a few left the potential's cell as it was.", "In our tests the cohesive energies of 22 transition metals missed by 0.4 eV per atom on average, and a compound carries its elements' errors in proportion.", "The states at the Fermi level are averaged over about 0.1 eV.", "A label such as Ga1 counts that element's sites, in the structure's order.", "Our list of phases has no other structure of this formula, so none was compared.", "r²SCAN puts the magnetic metals Cr, Fe and Co too low in energy beside many of their compounds, so one that has been made can seem unstable, most of all where that element is among its competing phases. In our tests, the formation energies of CoSb, Co₂P, Zr₂Co, HfCo₂, FeGe, FeSi and Cr₃Si lay about 0.1 to 0.2 eV per atom above measured ones, but those of Pt's alloys with Cr or Fe (CrPt₃, FePt, FePt₃ and Fe₃Pt) lay about as far below.", "r²SCAN can give a metal moments that are too large, or that the real one lacks, and can choose the wrong order."], "values": {"formation_energy_eV_per_atom": -0.374, "energy_above_hull_meV_per_atom": 73, "cohesive_energy_eV_per_atom": 4.6, "band_gap_eV": 0.0, "states_at_fermi_level_per_eV_per_atom": 0.33, "unenhanced_sommerfeld_coefficient_mJ_per_K2_per_mol_of_atoms": 0.78, "density_g_per_cm3": 10.52, "volume_Å3_per_atom": 14.02, "magnetic_order": "antiferromagnetic", "kind_of_order_is_decided_in_this_method": true, "net_moment_μB_per_formula_unit": 0.0, "dimensions_of_bonding": 3, "is_polar": false, "nearest_neighbours_Å": {"Cr–Rh": 2.58, "Rh–Ga": 2.58, "Rh–Ag": 2.69}, "neighbours": {"Cr": "8 Rh at 2.58 Å and 4 Ga at 2.99 Å", "Rh": "2 Cr at 2.58 Å, 4 Ga (2 at 2.58 and 2 at 2.69 Å), 2 Ag at 2.69 Å and 5 Rh (1 at 2.95 and 4 at 2.99 Å)", "Ag": "8 Rh at 2.69 Å and 4 Ga at 2.99 Å", "Ga1": "8 Rh at 2.69 Å and 4 Ag at 2.99 Å", "Ga2": "8 Rh at 2.58 Å and 4 Cr at 2.99 Å"}, "lowest_mixture_of_other_formulas": [{"formula": "CrRh4Ga3", "space_group": "R-3m", "share_of_atoms": 0.667, "formation_energy_eV_per_atom": -0.633, "structure_is_by_analogy": true}, {"formula": "CrRh3", "space_group": "Pm-3m", "share_of_atoms": 0.167, "formation_energy_eV_per_atom": -0.155, "structure_is_from": "the Materials Project"}, {"formula": "Ag", "share_of_atoms": 0.125}, {"formula": "Rh", "share_of_atoms": 0.042}], "energy_above_that_mixture_meV_per_atom": 73}, "structure": {"cell": {"a": 4.224, "c": 6.286}, "sites": [["Cr", "1a", 0, 0, 0], ["Rh", "4i", 0, 0.5, 0.2347], ["Ag", "1d", 0.5, 0.5, 0.5], ["Ga", "1b", 0, 0, 0.5], ["Ga", "1c", 0.5, 0.5, 0]], "relaxed_in": "r²SCAN", "before_relaxation": {"source": "a calculated one from the Open Quantum Materials Database", "space_group": "P4/mmm", "cell": {"a": 4.257, "c": 6.377}, "sites": [["Cr", "1a", 0, 0, 0], ["Rh", "4i", 0, 0.5, 0.2333], ["Ag", "1d", 0.5, 0.5, 0.5], ["Ga", "1b", 0, 0, 0.5], ["Ga", "1c", 0.5, 0.5, 0]]}}, "notes_on_the_results": {"notes": ["The formation energy is relative to antiferromagnetic bcc Cr, fcc Rh, fcc Ag and α-Ga."]}, "run_times": {"relaxation_and_ground_state": ["The learned potential PET-OMat, first guess at the structure, which DFT may not use (8 atoms): 8 s on 4 vCPUs (AMD EPYC).", "r²SCAN single point, 9 runs: from 8 s (8 atoms, 294 k-points, light settings) to 26 s (8 atoms, 810 k-points, spin-polarised) on 4 vCPUs, summing to 2.3 min.", "r²SCAN single point, 3 runs (16 atoms, spin-polarised): from 7 s (144 k-points, light settings) to 17 s (392 k-points) on 16 vCPUs (AMD EPYC), summing to 34 s.", "r²SCAN relaxation, 3 runs (spin-polarised): from 12 s (8 atoms, 360 k-points, 5 steps) to 26 s (16 atoms, 392 k-points, 5 steps) on 16 vCPUs (AMD EPYC), summing to 52 s.", "r²SCAN single point with band energies (16 atoms, 392 k-points, bands at 113 k-points, spin-polarised): 26 s on 16 vCPUs (AMD EPYC).", "Together these used 40 vCPU-minutes."]}}